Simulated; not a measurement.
{"material": "amorphous SiO₂/largely crystalline HfO₂ with an oxide layer of 50% Bi and 50% Sn, at 3.6×10¹⁴ cations/cm²", "family": "thinner and thicker dipole layers between amorphous silica and largely crystalline hafnia", "design": {"dopant": "Bi", "codopant": "Sn", "share": 50, "cations": 4}, "added_cations_1e14_per_cm2": {"Bi": 1.81, "Sn": 1.81}, "method": "Learned potentials made this structure. NEP89 quenched the two films, and PET-MAD relaxed them, and then, with every mass set to 25 u, melted the middle of the stack at 5000 K, held it at 3200 K for 4.5 ps, cooled it to 1400 K in 9 ps and then to 100 K, and relaxed it. r²SCAN at 500 eV (PAW, Γ point, dipole correction) then relaxed it for up to 12 steps, towards 0.12 eV/Å. Atoms tagged 0 stayed where the potentials put them, and those tagged 2 moved as one body. The undoped stacks' and crystalline oxides' values were calculated beforehand in the DFT code, with the same PAW files. A threshold shift is the vacuum step of a blank, which is the same stack with a layer of HfO₂, less this stack's. The blank's layer has as many cations as this one. What HSE06 adds to the blank is taken from a blank with eight. No cell was tested for whether bonds still join the silica to the hafnia.", "check_against_measurements": "At this dose the method failed its check. With La, Al and Y, mean shifts from the blank were 0.165 V off, where predicting no shift gives 0.166, though the three came out in the measured order. From the stack with no layer, which wasn't the check's zero, they were 0.05 V off. The measured values were interpolated or scaled from other doses, and the other elements and quantities are unchecked at this one. No measured shift was compared for Bi. No measured shift was compared for Sn.", "limits": "There is no silicon channel, gate metal or fixed charge, and the layer was put at the interface by hand. The potentials have no explicit long-range electrostatics. PET-MAD's energies favour large dipoles more than r²SCAN's do, so it probably exaggerates differences between layers. The slab's free faces can set its gap. The melt's height is fixed by an assumed volume for each oxide, which the added thickness mostly repeats.", "note": "This is one small glass. Its step scatters from glass to glass by 0.6 to 1.2 V, depending on the layer, so only the mean of many is a prediction. A state's shares are as the DFT code divides it among the atoms, and another division would give other shares.", "zero_of_the_shifts": "The blank only adds HfO₂ to HfO₂, which should shift nothing, yet its vacuum step lies 0.21 ± 0.05 V from that of the stack with no layer, for an unknown cause. So the zero of these shifts is unsure by about that much, and those from the blank were mostly more negative than the measured ones. This layer's mean shift is negative from the blank and positive from the stack with no layer, so the calculation doesn't show which way it moves a threshold.", "threshold_shift_of_all_cells_V": {"mean": -0.192, "standard_error": 0.061, "cells": 123, "mean_from_the_stack_with_no_layer": 0.01}, "r2SCAN": {"vacuum_step_hafnia_less_silica_eV": -0.803, "slab_gap_eV": 3.594, "highest_filled_state_shares": {"O": 0.93, "Si": 0.0, "Hf": 0.04, "Bi": 0.03, "Sn": 0.0}, "lowest_empty_state_shares": {"O": 0.5, "Si": 0.01, "Hf": 0.14, "Bi": 0.13, "Sn": 0.22}, "threshold_shift_V": -0.113, "largest_force_left_eV_per_angstrom": 0.117, "dopants": {"Bi": {"effective_coordination_number": 3.96, "oxygen_bond_angstrom": 2.19, "share_of_its_oxygens_on_Si": 0.0, "share_of_its_oxygens_on_Hf": 1.0}, "Sn": {"effective_coordination_number": 5.86, "oxygen_bond_angstrom": 2.077, "share_of_its_oxygens_on_Si": 0.0, "share_of_its_oxygens_on_Hf": 1.0}}, "Si_O_Si_bridges": 46, "oxygens_on_one_Si": 4, "O_O_bonds": 0}, "structure_from_the_learned_potentials": {"cell_angstrom": [10.5, 10.5, 28.0], "elements": "O Si O O O O O O Si Si O O O Si O O O Si O O Si O O O Si Si O Si Si Si Si O O O O O O Si Si O Si O Si O O O O O Si Si O O O Si O O O Si O O Si O Si O O Si Si O O O O O Hf O O O Hf O O O O O O O O O Hf O Hf O O O O O O O Hf O O O O O Hf O Hf O O O Hf O Hf Hf Hf O O O Hf O Hf Hf O O O Hf Hf O Hf O Hf O O Hf O O O Hf O Hf Hf Hf O Hf O O O O Bi O O O O O Bi Sn Sn", "tags": "11000011000111110101000110110001100010001001010111000100100101010110100021211122221122221212212211122111121222221212111121122122212211111212211111111111111", "positions_angstrom": [[0.696, 4.795, 11.472], [0.762, 1.172, 9.328], [7.84, 9.416, 5.686], [8.157, 5.403, 7.476], [1.144, 0.239, 5.933], [3.814, 4.537, 5.674], [6.799, 8.702, 10.252], [6.903, 0.87, 9.665], [5.002, 1.686, 6.209], [2.759, 5.348, 6.636], [5.724, 2.92, 5.463], [4.017, 1.077, 12.271], [4.658, 10.159, 10.068], [4.364, 10.106, 11.658], [8.63, 4.399, 12.307], [6.591, 6.989, 12.394], [7.448, 3.324, 8.984], [9.647, 5.18, 11.344], [1.737, 1.59, 8.055], [3.045, 9.167, 11.849], [8.158, 5.497, 5.848], [0.932, 2.723, 5.735], [3.029, 6.828, 6.055], [9.233, 5.101, 9.794], [9.622, 8.291, 11.707], [9.995, 9.21, 8.739], [9.797, 8.526, 10.148], [1.523, 3.468, 11.102], [6.322, 9.556, 6.252], [4.019, 7.942, 6.671], [8.679, 4.283, 8.526], [5.025, 5.446, 10.087], [9.514, 6.704, 11.955], [1.177, 5.092, 6.535], [6.14, 9.698, 7.87], [0.122, 8.522, 5.69], [1.804, 0.354, 13.333], [4.744, 5.787, 8.533], [5.435, 4.437, 5.917], [9.903, 0.354, 8.788], [4.473, 4.103, 10.926], [5.652, 0.36, 5.592], [0.051, 3.935, 6.313], [1.343, 2.424, 18.744], [9.838, 3.474, 7.708], [5.292, 2.854, 10.28], [8.956, 8.503, 7.726], [1.335, 0.189, 10.568], [1.615, 9.904, 11.974], [6.245, 2.267, 9.129], [4.578, 7.365, 8.107], [5.369, 8.294, 5.839], [9.338, 4.465, 5.359], [6.793, 8.487, 11.879], [8.583, 6.984, 5.448], [2.973, 9.179, 6.58], [0.558, 2.564, 10.139], [1.333, 9.26, 6.537], [5.412, 1.902, 7.754], [1.809, 2.698, 12.488], [9.041, 8.372, 6.104], [5.636, 9.482, 12.443], [1.845, 1.586, 6.436], [8.302, 8.974, 12.337], [5.596, 4.886, 7.48], [2.83, 1.681, 13.21], [6.149, 9.95, 9.438], [3.397, 1.702, 6.026], [0.45, 8.877, 12.422], [3.217, 5.222, 8.219], [0.969, 8.95, 8.094], [6.674, 5.241, 5.219], [6.452, 7.726, 22.355], [1.315, 6.143, 18.504], [10.408, 5.988, 22.728], [6.74, 7.488, 17.08], [0.146, 0.802, 18.666], [10.01, 9.569, 15.059], [2.35, 9.484, 22.776], [5.155, 9.475, 22.725], [2.669, 4.228, 20.952], [10.449, 4.24, 20.765], [9.407, 4.215, 17.251], [3.991, 0.683, 17.205], [2.351, 5.978, 22.769], [7.924, 0.73, 20.964], [6.45, 0.727, 22.352], [7.596, 9.48, 22.781], [2.479, 6.216, 16.62], [10.455, 0.731, 20.768], [4.546, 4.198, 12.524], [10.401, 2.491, 22.719], [2.674, 0.729, 20.96], [3.323, 2.332, 14.585], [5.205, 7.721, 20.766], [7.927, 7.734, 20.97], [2.807, 9.525, 17.529], [1.183, 6.285, 15.13], [6.837, 1.037, 17.087], [5.198, 4.226, 20.759], [2.344, 2.483, 22.77], [6.911, 4.257, 17.176], [5.455, 0.821, 18.663], [9.278, 9.544, 18.96], [4.572, 4.089, 14.632], [10.457, 7.745, 20.776], [1.528, 0.743, 16.726], [7.921, 4.235, 20.958], [3.789, 5.978, 21.242], [7.592, 2.48, 22.77], [9.039, 5.984, 21.254], [1.201, 4.232, 22.348], [7.581, 5.636, 13.464], [5.204, 0.722, 20.764], [9.339, 6.033, 19.162], [5.154, 5.971, 22.72], [5.319, 7.603, 18.595], [9.447, 1.189, 16.974], [0.193, 7.81, 18.672], [7.988, 5.933, 17.593], [5.15, 2.479, 22.717], [6.587, 5.936, 19.03], [9.331, 2.423, 19.178], [1.207, 7.734, 22.358], [1.201, 0.732, 22.353], [4.078, 5.882, 18.961], [3.79, 9.479, 21.247], [7.597, 5.977, 22.779], [9.034, 2.484, 21.245], [4.0, 9.435, 19.153], [10.406, 9.492, 22.739], [3.785, 2.48, 21.24], [6.551, 2.544, 19.076], [3.859, 7.842, 17.115], [1.34, 8.162, 16.829], [10.299, 7.608, 15.328], [6.415, 9.484, 18.716], [6.447, 4.228, 22.347], [0.376, 4.308, 18.601], [9.043, 9.484, 21.259], [2.675, 7.731, 20.963], [5.362, 4.225, 18.609], [4.502, 3.541, 16.744], [1.865, 4.2, 17.049], [9.411, 7.472, 17.12], [3.824, 5.717, 15.249], [0.083, 1.004, 15.152], [1.331, 9.603, 18.916], [2.933, 3.831, 10.455], [8.683, 6.569, 14.767], [4.018, 2.522, 19.093], [6.485, 4.45, 14.49], [7.851, 9.505, 17.17], [8.02, 2.62, 17.622], [2.887, 2.447, 17.302]]}, "structure_after_r2SCAN": {"cell_angstrom": [10.5, 10.5, 28.0], "elements": "O Si O O O O O O Si Si O O O Si O O O Si O O Si O O O Si Si O Si Si Si Si O O O O O O Si Si O Si O Si O O O O O Si Si O O O Si O O O Si O O Si O Si O O Si Si O O O O O Hf O O O Hf O O O O O O O O O Hf O Hf O O O O O O O Hf O O O O O Hf O Hf O O O Hf O Hf Hf Hf O O O Hf O Hf Hf O O O Hf Hf O Hf O Hf O O Hf O O O Hf O Hf Hf Hf O Hf O O O O Bi O O O O O Bi Sn Sn", "tags": "11000011000111110101000110110001100010001001010111000100100101010110100021211122221122221212212211122111121222221212111121122122212211111212211111111111111", "positions_angstrom": [[0.7, 4.817, 11.427], [0.756, 1.173, 9.319], [7.84, 9.416, 5.686], [8.157, 5.403, 7.476], [1.144, 0.239, 5.933], [3.814, 4.537, 5.674], [6.807, 8.712, 10.232], [6.918, 0.875, 9.657], [5.002, 1.686, 6.209], [2.759, 5.348, 6.636], [5.724, 2.92, 5.463], [4.006, 1.086, 12.277], [4.669, 10.182, 10.069], [4.376, 10.126, 11.66], [8.65, 4.372, 12.308], [6.57, 7.002, 12.347], [7.448, 3.324, 8.984], [9.643, 5.177, 11.343], [1.737, 1.59, 8.055], [3.065, 9.177, 11.844], [8.158, 5.497, 5.848], [0.932, 2.723, 5.735], [3.029, 6.828, 6.055], [9.21, 5.109, 9.795], [9.627, 8.28, 11.682], [9.995, 9.21, 8.739], [9.798, 8.497, 10.125], [1.499, 3.479, 11.045], [6.322, 9.556, 6.252], [4.019, 7.942, 6.671], [8.679, 4.283, 8.526], [5.013, 5.43, 10.08], [9.498, 6.699, 11.96], [1.177, 5.092, 6.535], [6.14, 9.698, 7.87], [0.122, 8.522, 5.69], [1.754, 0.371, 13.276], [4.744, 5.787, 8.533], [5.435, 4.437, 5.917], [9.903, 0.354, 8.788], [4.429, 4.081, 10.875], [5.652, 0.36, 5.592], [0.051, 3.935, 6.313], [1.124, 2.476, 18.538], [9.838, 3.474, 7.708], [5.276, 2.84, 10.26], [8.956, 8.503, 7.726], [1.354, 0.187, 10.534], [1.626, 9.896, 11.938], [6.247, 2.265, 9.122], [4.578, 7.365, 8.107], [5.369, 8.294, 5.839], [9.338, 4.465, 5.359], [6.799, 8.499, 11.855], [8.583, 6.984, 5.448], [2.973, 9.179, 6.58], [0.515, 2.566, 10.111], [1.333, 9.26, 6.537], [5.412, 1.902, 7.754], [1.784, 2.7, 12.418], [9.041, 8.372, 6.104], [5.667, 9.52, 12.434], [1.845, 1.586, 6.436], [8.312, 8.977, 12.304], [5.596, 4.886, 7.48], [2.782, 1.69, 13.166], [6.154, 9.963, 9.433], [3.397, 1.702, 6.026], [0.475, 8.846, 12.364], [3.217, 5.222, 8.219], [0.969, 8.95, 8.094], [6.674, 5.241, 5.219], [6.216, 7.8, 22.151], [1.096, 6.197, 18.298], [10.172, 6.061, 22.525], [6.52, 7.563, 16.862], [-0.082, 0.853, 18.469], [9.872, 9.608, 14.849], [2.114, 9.558, 22.572], [4.919, 9.549, 22.521], [2.432, 4.302, 20.748], [10.213, 4.313, 20.562], [9.216, 4.276, 17.036], [3.776, 0.746, 17.029], [2.115, 6.052, 22.566], [7.688, 0.803, 20.76], [6.214, 0.8, 22.148], [7.36, 9.554, 22.578], [2.31, 6.263, 16.442], [10.219, 0.804, 20.565], [4.45, 4.167, 12.465], [10.164, 2.565, 22.516], [2.438, 0.802, 20.757], [3.223, 2.358, 14.542], [4.969, 7.794, 20.563], [7.691, 7.807, 20.767], [2.594, 9.586, 17.336], [1.019, 6.325, 14.949], [6.621, 1.127, 16.882], [4.962, 4.299, 20.555], [2.108, 2.556, 22.567], [6.716, 4.331, 16.996], [5.249, 0.897, 18.468], [9.054, 9.629, 18.744], [4.481, 4.108, 14.565], [10.221, 7.818, 20.572], [1.317, 0.792, 16.522], [7.685, 4.308, 20.755], [3.553, 6.051, 21.038], [7.356, 2.554, 22.566], [8.803, 6.057, 21.051], [0.965, 4.306, 22.145], [7.511, 5.6, 13.402], [4.968, 0.796, 20.56], [9.125, 6.095, 18.952], [4.918, 6.045, 22.517], [5.108, 7.678, 18.386], [9.236, 1.265, 16.752], [-0.012, 7.871, 18.493], [7.79, 6.022, 17.363], [4.913, 2.552, 22.514], [6.383, 6.026, 18.817], [9.106, 2.486, 18.971], [0.97, 7.807, 22.155], [0.965, 0.806, 22.15], [3.858, 5.95, 18.744], [3.554, 9.553, 21.044], [7.36, 6.05, 22.576], [8.798, 2.558, 21.042], [3.787, 9.493, 18.949], [10.17, 9.565, 22.536], [3.549, 2.553, 21.037], [6.348, 2.611, 18.89], [3.656, 7.91, 16.91], [1.137, 8.205, 16.642], [10.147, 7.654, 15.185], [6.207, 9.562, 18.493], [6.21, 4.301, 22.143], [0.16, 4.366, 18.407], [8.807, 9.557, 21.056], [2.439, 7.805, 20.76], [5.172, 4.306, 18.442], [4.332, 3.575, 16.617], [1.683, 4.252, 16.87], [9.206, 7.59, 16.955], [3.689, 5.736, 15.104], [-0.113, 1.066, 14.954], [1.117, 9.669, 18.718], [2.902, 3.804, 10.366], [8.515, 6.501, 14.78], [3.797, 2.59, 18.91], [6.406, 4.398, 14.38], [7.626, 9.577, 16.936], [7.811, 2.692, 17.419], [2.685, 2.504, 17.126]]}, "run_times": ["melt and quench of 2 cells with the learned potential PET-MAD, 64 runs (155 atoms): 1,879 to 5,284 s each on 4 vCPUs (AMD EPYC, Intel Xeon).", "r²SCAN relaxation, 128 runs (155 atoms): 81 to 1,087 s each on 16 vCPUs (AMD EPYC, Intel Xeon).", "HSE06 single point, 4 runs (155 atoms): 502 to 830 s each on 16 vCPUs (AMD EPYC, Intel Xeon)."]}